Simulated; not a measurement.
{"formula": "CuGa2AsTe2", "space_group": "I-4m2", "property": "point defect", "of": {"defect": "Cu vacancy"}, "method": {"name": "r²SCAN+rVV10 supercell at one k-point, searched from several starting structures in PBEsol, corrected for its size, and set against HSE06's band edges", "program": "VASP 6.6.1, with our DFT code for the band edges and the permittivity, and pydefect 0.10.1 for the correction", "known_error": "This sort of defect wasn't checked systematically, but donors' levels deeper than 0.1 eV were 0.4 eV from measured ones on average, and anion vacancies' 0.6 eV; formation energies were 0.5 eV off for Schottky and Frenkel pairs, nearly all in halides, and a like calculation of neutral oxygen vacancies was 0.8 eV off."}, "notes": ["The remaining notes are on the crystal's structure and ground state.", "The ground state's two gaps alone don't show whether spin–orbit coupling has inverted the bands.", "r²SCAN+rVV10 puts Cu's and Ag's filled d levels too high, so such a compound's gap is typically 0.6 to 1.1 eV too narrow, and can close.", "With spin–orbit coupling a gap in r²SCAN+rVV10 is usually too narrow, unless the bands are inverted, so it needn't be nearer the real one than the gap without."], "caution": "Some of these results are doubtful; see the notes after them.", "structure": {"cell": {"a": 4.141, "c": 17.755}, "sites": [["Cu", "2a", 0, 0, 0], ["Ga", "4e", 0, 0, 0.3266], ["As", "2c", 0, 0.5, 0.25], ["Te", "4f", 0, 0.5, 0.582]], "relaxed_in": "r²SCAN+rVV10", "starting_structure": "a calculated one, made by putting other elements into a structure from the Materials Project or the Crystallography Open Database and relaxing it with the learned potential PET-OMat"}, "values": {"host_band_gap_eV": 0.94, "stable_charges": [0, -1], "transition_levels": [{"charges": "0/-1", "above_valence_band_eV": 0.03, "below_conduction_band_eV": 0.91, "kind": "shallow acceptor"}], "formation_energy_with_fermi_level_at_valence_band_top_eV": {"0": 0.25, "-1": 0.28}, "formation_energy_with_fermi_level_in_mid_gap_eV": -0.19, "growth_for_these_energies": {"favours_the_defect": "most", "chemical_potentials_from_elements_at_0_K_eV": {"Cu": -0.28}, "in_equilibrium_with": ["the phases into which the crystal would decompose, in its place", "elemental As", "solid GaAs from the Materials Project", "solid CuGaTe₂ from the Materials Project", "solid CuGa₅Te₈ (structure by analogy)"]}, "opposite_growth": {"chemical_potentials_from_elements_at_0_K_eV": {"Cu": 0.0}, "in_equilibrium_with": ["the phases into which the crystal would decompose, in its place", "elemental Cu"], "adds_to_formation_energy_eV": 0.28}}, "ground_state": {"method": "r²SCAN+rVV10", "program": "our DFT code", "energy_above_hull_meV_per_atom": 17, "magnetic_order": "none"}, "notes_on_the_results": {"notes": ["Charges from +1 to −1 were calculated, in a supercell of 54 atoms whose images lie 12.4 Å apart. There, at one mean-value k-point, away from Γ, VASP relaxed six defect structures with PBEsol, and then, with r²SCAN+rVV10, the best at each charge that the defect held. A relaxation stops, often at its first step in the second functional, once it is predicted to gain under 4 meV more in the first or 8 meV in the second, and that gain is counted. One that runs out of steps may have up to 50 meV left. The size correction (after Kumagai and Oba) uses a static permittivity of 12.3 to 12.5 by axis, from our DFT code's perturbation theory with r²SCAN. That functional gives this crystal a direct gap of only 0.42 eV, so the permittivity is a rough one, from a coarse k-mesh that avoids the points of high symmetry.", "Aligned by the mean electrostatic potential, HSE06's valence-band top lies 0.36 eV below r²SCAN+rVV10's, and its conduction-band bottom 0.19 eV above r²SCAN+rVV10's, whose gap is 0.40 eV with the supercell's settings. These values leave out spin–orbit coupling, which narrows the ground state's gap by 0.15 eV. Unless it is said below, a deep level stays put while those edges move, so its depth changes by that edge's shift.", "The level (0/−1) is shallow: no deeper state of its hole was found by a search that began in PBEsol, and a hydrogen-like model with a calculated band mass of 0.39 free-electron masses binds it by roughly 0.034 eV.", "At a charge of −1, its 4 nearest Te (at first 2.53 Å away) move about 0.1 Å inwards.", "These energies put the crystal 17 meV per atom above its competing phases of other formulas, which is within the functional's error, so it is taken as level with them, which narrows the chemical potentials' range or fixes them.", "With the Fermi level less than 0.66 eV below the conduction-band bottom its energy is below zero, so it would form until it had pushed the Fermi level back."]}, "run_times": {"this_property": ["Our DFT code, r²SCAN single point, 2 runs (6 atoms): 8 s (64 k-points) and 9 s (243 k-points) on 4 vCPUs (AMD EPYC).", "Our DFT code, r²SCAN single point with band energies, 3 runs (6 atoms): from 9 s (147 k-points, bands at 4 k-points) to 16 s (144 k-points, bands at 87 k-points) on 4 vCPUs (AMD EPYC), summing to 38 s.", "Our DFT code, HSE06 single point with band energies (6 atoms, 147 k-points, bands at 4 k-points): 87 s on 16 vCPUs (AMD EPYC).", "Our DFT code, HSE06 single point (6 atoms, 147 k-points): 37 s on 16 vCPUs (AMD EPYC).", "Our DFT code, r²SCAN DFPT permittivity and Born charges with their ground state (6 atoms, 64 k-points): 4.2 min on 4 vCPUs (AMD EPYC).", "Our DFT code, r²SCAN DFPT Γ-point phonons with their ground state (6 atoms, 64 k-points): 18 min on 4 vCPUs (AMD EPYC).", "pydefect, finite-size charge corrections, 5 runs: 2 s each on 4 vCPUs (AMD EPYC), summing to 10 s.", "Its runs, timed or not, include those on the perfect crystal, and any on an element, but not those behind its hull of competing phases."]}}